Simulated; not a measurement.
{"film": "amorphous In–Zn oxide (In:Zn = 1:5)", "defect": "one added H", "method": "Plane-wave PAW DFT in VASP 6.6.1, with the potentials In_d, Ga_d_GW, Zn, O and H, at 450 eV, in a periodic amorphous cell of about 72 metal atoms, made self-consistent at the one k-point (¼, ¼, ¼). Each run begins with a rough one in PBEsol, which in a charged cell gives a BRMIX warning, as it starts from neutral atoms. Every run is a single point at a structure that r²SCAN relaxed in our DFT code, in a cell that a learned potential had quenched. A defect's structure is a minimum from a search about one site. It needn't be the lowest there, nor its charge the stable one. The cell has one defect for about 100 O, and a uniform background cancels any charge. Its O are matched to the perfect film's by the least movement, which also names any vacant site, and a distance from the defect is from the nearest of that site and its H. r²SCAN and LAK are meta-GGAs, and HSE06 is a screened hybrid. A shift is a core electron's binding energy, as XPS sees it, less its element's mean in the perfect cell. An initial-state shift has no hole, and is that of the depth of r²SCAN's 1s level, for the metals too. A shift with the hole comes from the cost in total energy of taking an electron from one atom's O 1s, In 3d, Ga 2p or Zn 2p shell and out of the cell, while the valence electrons relax, without spin, and the atoms and the other core electrons are held. That cost less the 1s level's depth is set against its mean over eight O, or two atoms of that metal, drawn at random from the perfect cell, and the difference is added to the initial-state shift. A defect's cell is aligned with the perfect one on the levels of the half of the atoms that lie furthest from the defect. The atoms described are any hydroxyl's O, the nearest metal to any H on metal and, where electrons are trapped, the nearby metal or pair of metals whose spheres gain most s electrons in r²SCAN. Beside an H, those must also match the metals that hold the electrons in our DFT code. If that leaves no O or no metal, the most changed one is added, which is that within 4 Å whose 1s level the defect moves most, up or down. In, Ga and Zn count as bonded to O within 2.65, 2.35 and 2.5 Å, and to H within 2.45, 2.2 and 2.25, and H to O within 1.3.", "film's_making": "The film is modelled by 6 cubic, periodic and stoichiometric cells of 150 atoms, with no surface and no hydrogen of their own. A learned potential cooled each from a melt, at 30 K/ps from 1,900 to 700 K, at no pressure. Most compositions were cooled more slowly, but those like this one then tend to crystallise. 2 more of this film's cells were dropped for beginning to crystallise. r²SCAN relaxed the cells to zero pressure, though a cube keeps a shear stress of about 1 GPa, and aged them: it put a vacancy (neutral, and +2) or a proton at each O, or a hydride beside each metal atom, relaxed, undid that and relaxed again, and kept any form that was over 0.04 eV lower with no O–O or metal–metal bond. A wider search can still find lower ones. A sputtered or ALD film isn't made so, and its structure may differ.", "known_errors": "An initial-state shift can have the wrong sign beside a defect: in our first 450 or so defects, r²SCAN's hole added 0.4 to 1.0 eV at a hydroxyl, and took 0.3 to 1.0 eV from a metal with trapped electrons, 0.2 ± 0.1 from a hydride's metal and 0.1 ± 0.2 from an O beside a vacancy. Beside a charged defect that was alone, with no free carriers, the shifts would be roughly 0.2 eV higher for each positive charge and lower for each negative one, which can be 100% of them, and that isn't added. The few drawn atoms leave the zero of the shifts with a hole unsure by about 0.04 eV, or 8% of a shift of 0.5 eV. In five defects' cells, a cutoff of 600 eV or four k-points moved r²SCAN's shifts by at most 0.01 eV, or 2% of their mean size. Between gases, such shifts were within about 5% of those of PySCF with all electrons, though each metal had only two or three gases. No larger cell was tried, and no second code has repeated a film.", "lab_check": "Against hydroxyls' measured O 1s shifts in eight crystalline hydroxides and oxyhydroxides, r²SCAN's were 14% (0.16 eV) off on average, mostly too small, which passes our bar of 25%. LAK's and HSE06's were 12% off. In amorphous InGaZnO₄, ZnGa₂O₄ and ZnAl₂O₄, seven separations of O 1s from a metal's line, less the same in that metal's own oxide, were 92% (0.23 eV) off in r²SCAN, which misses that bar, though the sources themselves scatter by 0.1 to 0.3 eV. The shifts of metal–metal bonds in GaSe and InSe had the right sign and were 33% too small, but are too few for a test. No shift at a vacancy or a hydride was checked.", "series": "XPS shifts: added H atoms in amorphous In–Zn oxide (In:Zn = 1:5)", "cell": {"name": "cell 4, site 113", "atoms_with_no_defect": "In12 Zn60 O78", "side_Å": 12.29, "film's_density_g/cm³": 5.92}, "charge": "−1", "hydrogen_is": "a hydroxyl", "atoms_within_4_Å_of_the_defect_or_described_below,_by_their_numbers_in_this_cell,_xyz_in_Å": "H 150: 0.00 0.00 0.00; O 112: -0.52 -0.65 0.55; O 129: 1.07 0.96 -0.93; Zn 70: 1.79 1.27 0.84; Zn 69: -0.52 -2.18 -0.87; Zn 13: -2.16 0.34 1.06; Zn 39: 0.52 -1.48 2.06; O 113: 2.27 -0.62 1.25; O 145: -0.93 -1.00 -2.35; Zn 46: 2.48 -0.92 -0.67; Zn 59: 0.65 0.08 -2.66; Zn 35: -2.10 1.98 -0.82; Zn 38: -0.95 2.55 1.37; O 138: 1.44 -2.50 -1.07; O 102: 0.83 2.16 2.21; Zn 33: 0.65 2.64 -2.00; O 137: -1.80 -3.30 -0.05; O 149: -1.26 -2.08 2.90; O 111: -2.27 1.72 2.58; Zn 28: -2.93 -0.59 -2.46; O 101: -1.20 3.13 -2.06; O 90: -3.64 -0.85 1.34", "about_this_form": ["Its H is bonded as at charge +1, and metals nearby trap the two further electrons. Except in Ga-rich films with no In, such forms nearly always lie over their site's form at +1 in HSE06, even with the Fermi level at the conduction edge.", "The film doesn't go back once this defect is undone, so its changes include a lasting rearrangement."], "atoms": [{"line": "O 1s of atom 112", "is": "a hydroxyl's O", "neighbours_(and_how_many_O_each_metal_has)": "Zn at 1.98 Å (3 O), Zn at 2.01 Å (5 O), Zn at 2.08 Å (4 O); H at 0.996 Å", "from_the_defect_Å": 1.0, "in_the_perfect_film": "Zn at 1.88 Å (4 O), Zn at 1.94 Å (5 O), Zn at 1.98 Å (4 O), Zn at 2.01 Å (4 O)", "moved_from_there_Å": 0.23, "initial-state_shift_in_r²SCAN_eV": 0.85, "of_which_the_change_from_the_perfect_film_eV": 1.03, "shift_with_the_hole_eV": {"r²SCAN": 1.41, "LAK": 1.54, "HSE06": 1.43}}, {"line": "Zn 2p of atom 35", "is": "a metal with a share of the trapped electrons", "neighbours": "O at 1.92 and 1.98 Å; nearest metal Zn at 2.49 Å", "from_the_defect_Å": 3.0, "in_the_perfect_film": "O at 1.86, 1.91 and 1.94 Å; nearest metal Zn at 2.82 Å", "moved_from_there_Å": 0.17, "s_electrons_gained_in_r²SCAN": 0.12, "initial-state_shift_in_r²SCAN_eV": 1.53, "of_which_the_change_from_the_perfect_film_eV": 0.47, "shift_with_the_hole_eV": {"r²SCAN": 0.73, "LAK": 0.7, "HSE06": 0.73}}], "other_atoms_within_4_Å": {"columns": "the atom (and its neighbours), its distance from the defect in Å, its initial-state shift in r²SCAN, and the change in that from the perfect film, in eV", "rows": ["O 129 (Zn4) 1.71 -0.01 0.34", "Zn 70 (4 O) 2.35 0.34 0.45", "Zn 69 (4 O) 2.40 0.10 0.26", "Zn 13 (3 O, was 4 O) 2.43 1.06 0.79", "Zn 39 (5 O) 2.59 -0.09 -0.10", "O 113 (Zn4) 2.67 -0.18 0.34", "O 145 (Zn4) 2.72 0.12 0.12", "Zn 46 (4 O) 2.72 0.44 0.39", "Zn 59 (4 O) 2.73 0.17 0.27", "Zn 38 (3 O, was 4 O) 3.05 0.77 0.68", "O 138 (Zn4) 3.07 0.59 0.26", "O 102 (InZn3) 3.20 0.13 -0.11", "Zn 33 (4 O) 3.37 0.02 0.11", "O 137 (Zn4) 3.76 0.03 0.06", "O 149 (Zn4, was Zn5) 3.78 -0.50 -0.49", "O 111 (Zn4) 3.84 0.19 -0.48", "Zn 28 (4 O) 3.87 -0.18 0.00", "O 101 (Zn4) 3.93 0.04 -0.10", "O 90 (Zn4) 3.97 0.45 0.20"]}, "initial-state_shifts_in_r²SCAN_of_the_cell's_77_O_other_than_a_hydroxyl's": {"mean_change_from_the_perfect_film_of_the_10_within_4_Å_eV": 0.02, "greatest_eV": {"here": 0.78, "at_the_same_sites_in_the_perfect_film": 0.67}, "number_over_+0.8_eV": {"here": 0, "at_the_same_sites_in_the_perfect_film": 0}}, "rough_addition_to_the_shifts_beside_the_defect_if_it_were_alone,_with_no_background_or_free_carriers,_as_a_point_charge_in_the_film's_calculated_static_permittivity_eV": -0.23, "mean_seconds_for_one_hole_on_16_vCPUs,_with_the_last_two_starting_from_r²SCAN's_orbitals": {"the start in PBEsol": 175, "r²SCAN": 268, "LAK": 402, "HSE06": 1735}, "run_times": ["r²SCAN ground state, with core levels and field gradients, in VASP, 2 runs (150 to 151 atoms): 328 to 481 s each on 16 vCPUs (AMD EPYC).", "single points with a core hole in r²SCAN, then LAK, then HSE06, in VASP, 2 runs (151 atoms): 2,256 to 2,908 s each on 16 vCPUs (AMD EPYC, Intel Xeon).", "LAK ground state, with core levels and field gradients, in VASP (151 atoms): 359 s on 16 vCPUs (AMD EPYC).", "HSE06 ground state, with core levels and field gradients, in VASP (151 atoms): 1,987 s on 16 vCPUs (Intel Xeon)."]}